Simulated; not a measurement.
{"formula": "CaLa2Te3", "space_group": "Immm", "property": "relaxed structure and formation energy", "method": {"name": "r²SCAN+rVV10", "program": "dft"}, "notes": ["A learned potential took the relaxation's first steps, and DFT finished it. No distortion of lower symmetry was looked for, except any that an order of spins or orbitals brings, so the crystal may be unstable against one.", "The values with spin–orbit coupling rest on a further run, with no atom moved. All the others leave it out.", "The hull is built from a list of measured and predicted phases of these elements, in the same method. Most of those were relaxed by a learned potential and then loosely by DFT, which in a few left the potential's cell as it was.", "The states at the Fermi level are averaged over about 0.1 eV.", "A label such as Te1 counts that element's sites, in the structure's order.", "The formation energy is relative to fcc Ca, double hcp La and trigonal Te."], "values": {"formation_energy_eV_per_atom": -1.839, "energy_above_hull_meV_per_atom": 31, "cohesive_energy_eV_per_atom": 4.87, "band_gap_eV": 0.0, "states_at_fermi_level_per_eV_per_atom": 0.5, "unenhanced_sommerfeld_coefficient_mJ_per_K2_per_mol_of_atoms": 1.18, "density_g_per_cm3": 5.86, "volume_Å3_per_atom": 33.08, "magnetic_order": "none", "formation_energy_with_spin_orbit_eV_per_atom": -1.832, "band_gap_with_spin_orbit_eV": 0.0, "states_at_fermi_level_with_spin_orbit_per_eV_per_atom": 0.5, "dimensions_of_bonding": 3, "is_polar": false, "nearest_neighbours_Å": {"Ca–Te": 3.14, "La–Te": 3.22}, "neighbours": {"Ca": "6 Te (4 at 3.14 and 2 at 3.21 Å) [CaTe₆ octahedron]", "La": "6 Te (4 at 3.22 and 2 at 3.26 Å) [LaTe₆ octahedron]", "Te1": "2 Ca at 3.21 Å and 4 La at 3.22 Å", "Te2": "2 Ca at 3.14 Å and 4 La (2 at 3.22 and 2 at 3.26 Å)"}, "lowest_mixture_of_other_formulas": [{"formula": "LaTe", "space_group": "Fm-3m", "share_of_atoms": 0.667, "formation_energy_eV_per_atom": -1.842, "structure_is_from": "the Materials Project"}, {"formula": "CaTe", "space_group": "Fm-3m", "share_of_atoms": 0.333, "formation_energy_eV_per_atom": -1.927, "structure_is_from": "the Materials Project"}], "energy_above_that_mixture_meV_per_atom": 31}, "structure": {"cell": {"a": 4.502, "b": 6.429, "c": 13.713}, "sites": [["Ca", "2a", 0, 0, 0], ["La", "4i", 0, 0, 0.332], ["Te", "2d", 0.5, 0, 0.5], ["Te", "4j", 0.5, 0, 0.1596]], "relaxed_in": "r²SCAN+rVV10", "before_relaxation": {"source": "a calculated one from the Alexandria database", "space_group": "Immm", "cell": {"a": 4.518, "b": 6.448, "c": 13.801}, "sites": [["Ca", "2a", 0, 0, 0], ["La", "4i", 0, 0, 0.3319], ["Te", "2d", 0.5, 0, 0.5], ["Te", "4j", 0.5, 0, 0.1604]]}}, "notes_on_the_results": {"notes": ["Through its 6 Te, Ca shares edges with 2 Ca and 10 La, and corners with 2 Ca (Ca–Te–Ca 180°) and 4 La. Through its 6 Te, La shares edges with 5 Ca and 7 La, and corners with 2 Ca and 4 La (La–Te–La 176 to 180°).", "Another structure of this formula, one from OQMD in space group P-3m1, lies 15 meV per atom below the crystal. That structure has a formation energy of −1.855 eV per atom and 33.2 Å³ per atom, and is listed with 6 atoms in its primitive cell. On its own mesh of k-points, that structure's gap is zero in r²SCAN+rVV10.", "No lower state came from starting with parallel or opposed spins."], "on_the_method": {"known_error": "On compounds with a large volume per atom in our tests, it missed measured formation enthalpies by 0.06 eV per atom and volumes by 1.7% on average. Its competing phases and elements may have used any of our builds. Put on one zero, their energies agreed within 0.13 meV per atom in nine of ten, but about one magnetic run in fifty ended in another state."}}, "run_times": {"relaxation_and_ground_state": ["The learned potential PET-MAD, first guess at the structure, which DFT may not use (6 atoms): 15 s on 4 vCPUs (Intel Xeon).", "r²SCAN+rVV10 single point, 9 runs (6 atoms): from 7 s (160 k-points, light settings) to 31 s (160 k-points, spin-polarised, light settings) on 4 vCPUs, summing to 2.6 min.", "r²SCAN+rVV10 single point, 4 runs (12 atoms, spin-polarised, light settings): from 8 s (80 k-points) to 12 s (120 k-points) on 16 vCPUs (AMD EPYC), summing to 39 s.", "r²SCAN+rVV10 relaxation, 2 runs (6 atoms): 11 s (192 k-points, 5 steps) and 14 s (480 k-points, 4 steps) on 16 vCPUs (AMD EPYC).", "r²SCAN+rVV10 single point with band energies (6 atoms, 240 k-points, bands at 193 k-points): 8 s on 16 vCPUs (AMD EPYC).", "r²SCAN+rVV10 single point with density of states (6 atoms, 135 k-points, 1,080-point k-mesh for the density of states): 8 s on 16 vCPUs (AMD EPYC).", "r²SCAN+rVV10+SOC single point with density of states (6 atoms, 135 k-points, 1,080-point k-mesh for the density of states): 26 s on 16 vCPUs (AMD EPYC).", "Together these used 40 vCPU-minutes."]}}